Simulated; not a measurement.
{"formula": "V6O5F19", "space_group": "P1", "property": "band gap and magnetic moments under pressure", "method": {"name": "r²SCAN+U+rVV10 (U = 1 eV on V), from cells of slightly less and more volume with the shape and atoms relaxed, at 0 K", "program": "dft", "known_error": "In our tests of r²SCAN on nine mostly stiff crystals without moments, the gap's dE/d ln V was on average 1.0 eV from the measured one and its dE/dP 7 meV per GPa, though a soft crystal's error per GPa can be many times that, and those tests say nothing of a magnet's slopes."}, "notes": ["Its molecules, chains or layers are only weakly bound to one another, so the modulus, and any slope per GPa, is rough.", "The remaining notes are on the crystal's structure and ground state.", "In our tests on five chlorides and bromides, the gap in r²SCAN with a U was up to 1.5 eV too narrow. We have tested no fluoride, whose gap may be several eV too narrow.", "r²SCAN+U+rVV10 can choose the wrong magnetic order, or give one to a crystal that really has none.", "A U can give moments to a compound with one d electron that really has none, as it does the metal SrVO₃, and VO₂, whose ions really pair."], "caution": "Some of these results are doubtful; see the notes after them.", "structure": {"cell": {"a": 5.477, "b": 5.464, "c": 12.217, "alpha": 77.1, "beta": 89.86, "gamma": 88.96}, "sites": [["V", "1a", 0, 0, 0], ["V", "1a", 0.0299, 0.3085, 0.3331], ["V", "1a", 0.1571, 0.6742, 0.6663], ["V", "1a", 0.5028, 0.5509, 1.0001], ["V", "1a", 0.556, 0.8343, 0.3331], ["V", "1a", 0.6602, 0.2251, 0.6664], ["O", "1a", 0.2908, 0.7566, 1.0003], ["O", "1a", 0.3695, 0.4688, 0.6661], ["O", "1a", 0.7915, 0.7995, -0.0003], ["O", "1a", 0.8242, 0.1064, 0.3331], ["O", "1a", 0.8688, 0.4257, 0.6664], ["F", "1a", 0.0749, 0.6221, 0.8071], ["F", "1a", 0.0814, 0.292, 0.4748], ["F", "1a", 0.0833, 0.9566, 0.1405], ["F", "1a", 0.3226, 0.9464, 0.6666], ["F", "1a", 0.3278, 0.6027, 0.3331], ["F", "1a", 0.3371, 0.2788, 1.0001], ["F", "1a", 0.3067, 0.0958, 0.3335], ["F", "1a", 0.5765, 0.1296, 0.8067], ["F", "1a", 0.5826, 0.7961, 0.4771], ["F", "1a", 0.5875, 0.4619, 0.1407], ["F", "1a", 0.5766, 0.2684, 0.526], ["F", "1a", 0.5816, 0.9409, 0.1892], ["F", "1a", 0.5848, 0.6027, 0.8593], ["F", "1a", 0.8194, 0.5916, 0.3329], ["F", "1a", 0.8275, 0.945, 0.6669], ["F", "1a", 0.8327, 0.2801, -0.0004], ["F", "1a", 1.0734, 0.7644, 0.5256], ["F", "1a", 1.0818, 0.4327, 0.1914], ["F", "1a", 1.0839, 0.0959, 0.8598]], "relaxed_in": "r²SCAN+U+rVV10 (U = 1 eV on V)", "starting_structure": "a calculated one from the Materials Project"}, "values": {"gap_slope_with_pressure_meV_per_GPa": -8.1, "gap_slope_with_log_volume_eV": 0.21, "least_direct_gap_slope_with_log_volume_eV": 0.21, "log_moment_slope_with_log_volume": null, "hydrostatic_bulk_modulus_GPa": 25.4}, "ground_state": {"method": "r²SCAN+U+rVV10", "program": "dft", "energy_above_hull_meV_per_atom": 15, "band_gap_eV": 1.82, "magnetic_order": "antiferromagnetic"}, "notes_on_the_results": {"notes": ["With 2% less and more volume (steps of 0.02 in ln V), and the shape and atoms relaxed, in the same magnetic order, the pressure changes by +0.56 and −0.46 GPa, which is a bulk modulus of 25.4 GPa. Each 1% of volume changes a by 0.14%, b by 0.19% and c by 0.66%, and the angles too.", "The r²SCAN+U+rVV10 gap changes by −4 meV when squeezed and by +4 meV when stretched, so dE/d ln V is 0.21 eV and dE/dP is −8.1 meV per GPa.", "The gap stays direct, so the least direct gap has nearly the same slope.", "The moments are too weak for a slope, at 0.042 μB per atom. From the squeezed cell to the stretched one, the integral of the spin density's size is 0.043, 0.042 and 0.042 μB per atom.", "A slope of under 1 eV in the volume is within the method's error, so even its sign is unsure.", "The remaining notes are on the crystal's structure and ground state.", "The crystal's relaxation moved far from the starting structure."]}, "run_times": {"this_property": ["r²SCAN+U+rVV10 relaxation in a fixed cell, 11 runs (60 atoms, 60 k-points, spin-polarised): from 5.1 min (5 steps) to 13 min (8 steps) on 16 vCPUs, summing to 93 min.", "r²SCAN+U+rVV10 single point with band energies, 3 runs (60 atoms, 60 k-points, bands at 38 k-points, spin-polarised): 2.9 to 3.1 min each on 16 vCPUs, summing to 8.9 min.", "Together these used 27 vCPU-hours."]}}